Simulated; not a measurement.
{"formula": "ZnV2O6", "space_group": "C2/m", "property": "thermal expansion", "method": {"name": "the quasi-harmonic approximation to first order (Grüneisen's relation), by finite displacements in r²SCAN", "program": "The DFT code for the forces and stresses, with our own scripts for the phonons and their sums", "known_error": "In our test of r²SCAN on 31 insulators without moments, mostly simple and all bonded in three dimensions, which left out unsettled results, the mean coefficient near 300 K was typically 9% from the measured one, and nine in ten were within 20%."}, "notes": ["Wavevectors q are in the reciprocal axes of the conventional cell.", "The remaining notes are on the crystal's structure and ground state.", "A measured crystal that otherwise matches it is reported with a distortion to a lower symmetry, which the calculated one lacks.", "In our tests on thirteen oxides of pentavalent V, the gap in r²SCAN was from 13% narrower than the measured one to 30% wider, and more often wider."], "caution": "Some of these results are doubtful; see the notes after them.", "values": {"mean_linear_expansion_at_300_K_1e-6_per_K": null}, "structure": {"cell": {"a": 9.265, "b": 3.477, "c": 6.633, "beta": 110.34}, "sites": [["Zn", "2a", 0, 0, 0], ["V", "4i", 0.1958, 0, 0.6607], ["O", "4i", 0.0379, 0, 0.7276], ["O", "4i", 0.3059, 0, 0.4325], ["O", "4i", 0.3458, 0, 0.8888]], "relaxed_in": "r²SCAN", "starting_structure": "a measured one from the Crystallography Open Database"}, "ground_state": {"method": "r²SCAN", "program": "dft", "energy_above_hull_meV_per_atom": 5, "magnetic_order": "none"}, "notes_on_the_results": {"notes": ["The expansion isn't settled, since at the wavevectors that were sampled some modes change so steeply with strain that by 300 K the terms which this first-order theory leaves out are large. The mode most at fault lies at 36 cm⁻¹, with 37% of its kinetic energy on V, and has a Grüneisen parameter of 15.2. Taken at face value it gives a mean linear coefficient of 28.0 × 10⁻⁶/K. The numbers that follow may be far off, and aren't counted as results. The phonons are frozen waves at 3 special wavevectors, in supercells of up to 18 atoms, with the crystal pulled and pushed by up to 0.8%. The wavevectors were chosen from the lattice alone, since none of the learned potentials could guide the choice.", "At 300 K the mean linear coefficient is 28.0 × 10⁻⁶/K: 13.8 along a, 16.1 along b and 18.3 along c. The mean coefficient is 21.4 at 100 K and 27.0 at 200 K. By 400 K its length in one direction has changed by over 1.7%, beyond which this first-order theory isn't trusted. At face value, and if the crystal stays solid, it gives 28.1 at 400 K, 28.0 at 500 K, 27.8 at 700 K, 27.6 at 1000 K, 27.5 at 1300 K and an average of 27.8 from 300 to 1000 K, which isn't counted as a result. The modes and the stiffness are kept as at 0 K, so above 300 K a real crystal's coefficient usually rises further than these do.", "At 300 K the coefficient is the mean Grüneisen parameter, 0.78, times the heat capacity, 2.72 J/(K cm³), over three times the bulk modulus, 25.3 GPa by Reuss's bound, all at the volume that zero-point motion gives at 0 K. The first two multiply to the thermal pressure coefficient, by which the pressure rises at fixed volume: 2.13 MPa/K. The full quasi-harmonic approximation, which lets the crystal soften as it swells, runs away by 300 K. Here the full approximation takes each frequency as a straight line in the strain. In our test on seven cubic crystals, a fifth to a third of its rise over the first-order value came from that simplification.", "The lowest third of the modes, at 143 cm⁻¹ on average and with 45% of their kinetic energy on O, have a Grüneisen parameter of 1.63, and add 25.4 × 10⁻⁶/K to the mean coefficient. For the middle third (327 cm⁻¹, 81% on O) those are 0.21 and 2.8, and for the highest (712 cm⁻¹, 75% on O) −0.02 and −0.2. Each parameter may be off by 0.4 or more. Modes with a negative Grüneisen parameter cancel 14% of what the rest adds.", "In so low a symmetry the expansion's principal directions needn't be the cell's axes. The three principal coefficients are −17.4, 16.1 and 85.2 × 10⁻⁶/K at 300 K. The lowest lies at 33° to a, 90° to b and 36° to c, and the highest at 57° to a, 90° to b and 54° to c. At that rate β changes by −5.51° for each 1000 K.", "Zero-point motion changes the static crystal's volume by +0.37%, and warming to 300 K by a further +1.96%, which makes 11.39 Å³ per atom. The bulk modulus, 28.2 GPa in the static crystal, changes far more steeply with that than a crystal's usually does. So it isn't given when warm, and the coefficients, which are divided by it, are less sure. The heat capacity at 300 K is 18.3 J/(K·mol of atoms) at constant volume, and 18.7 at constant pressure.", "The calculated modes' frequencies follow, in cm⁻¹ at the volume of 0 K, with each one's Grüneisen parameter under an even pressure in brackets. At q = (0, 0, 1/2), which stands for 25.0% of the zone: 34 (16), 62 (1.98), 72 (0.70), 100 (0.66), 123 (0.98), 140 (1.32), 166 (0.52), 187 (2.01), 223 (1.45), 268 (0.84), 271 (1.51), 273 (0.36), 309 (0.24), 309 (0.33), 317 (0.19), 336 (−1.27), 361 (−0.63), 399 (0.87), 453 (0.91), 513 (−0.25), 522 (−0.37), 569 (−0.76), 723 (−0.54), 780 (−0.65), 856 (−0.33), 940 (−0.41), 962 (−0.22). At q = (1, 0, 1/2), which stands for 25.0% of the zone: 60 (1.99), 96 (0.81), 123 (2.20), 125 (5.37), 142 (1.16), 155 (1.51), 163 (−0.63), 169 (1.82), 218 (0.47), 239 (1.42), 263 (1.04), 272 (−1.36), 280 (0.13), 303 (−0.08), 311 (1.89), 343 (0.16), 362 (0.11), 401 (−0.20), 460 (1.03), 510 (−0.38), 516 (−0.64), 551 (−0.64), 723 (−0.53), 865 (−0.10), 875 (−0.61), 923 (−0.44), 969 (−0.43). At q = (1/2, 1/2, 1/2), which stands for 50.0% of the zone: 94 (1.05), 111 (−0.54), 120 (1.97), 128 (1.02), 157 (1.07), 171 (1.00), 191 (−0.05), 194 (1.57), 227 (1.72), 243 (0.11), 245 (−0.35), 299 (−0.12), 342 (0.33), 357 (0.34), 365 (0.46), 382 (0.38), 421 (−0.07), 429 (−0.27), 454 (0.73), 488 (0.44), 496 (0.49), 751 (−0.07), 779 (0.12), 814 (−0.66), 870 (−0.42), 906 (−0.20), 908 (−0.10).", "In DFT the crystal has no imaginary mode at the wavevectors that were calculated for these numbers, at the volume that it has at rest. But in the learned potentials PET-OMAD, PET-MAD and PET-OMat, which relax the structure in place of DFT, the crystal gives way to a deformation that keeps its symmetry in PET-OMAD, and has an imaginary mode of 54i cm⁻¹ at rest or under a slight strain in PET-MAD, and doesn't keep its structure in PET-OMat. None of the distortions that DFT tried, which a separate search in learned potentials chose and which were frozen in with nothing relaxed, lowers its energy by as much as 0.3 meV per atom. If it has a very soft mode after all, so few wavevectors miss what that adds. Left out are defects, melting and other changes of phase, and any anharmonicity beyond the modes' shift with strain.", "A separate calculation of its harmonic spectrum, by frozen waves, found no imaginary mode at its own wavevectors.", "The remaining notes are on the crystal's structure and ground state.", "The crystal's relaxation began in space group C2 with 9 atoms in the primitive cell, and ended within 0.03 Å of the higher symmetry of space group C2/m."]}, "run_times": {"this_property": ["The learned potential PET-OMAD, relaxation and elastic constants (9 atoms): 12 s on 4 vCPUs (AMD EPYC).", "The learned potential PET-MAD, relaxation, and quasi-harmonic phonons in supercells (9-atom unit cell): 1.9 min on 4 vCPUs (AMD EPYC).", "The learned potential PET-OMat, relaxation (9 atoms): 11 s on 4 vCPUs (AMD EPYC).", "The learned potential PET-MAD, search for soft phonons and shears in small supercells, with nothing relaxed (9-atom unit cell, 6 irreducible q-points): 29 s on 4 vCPUs (AMD EPYC).", "The learned potential PET-OMat, search for soft phonons and shears in small supercells, with nothing relaxed (9-atom unit cell, 6 irreducible q-points): 21 s on 4 vCPUs (AMD EPYC).", "r²SCAN single point, 87 runs: from 7 s to 23 s (both of those: 18 atoms, 96 k-points) on 16 vCPUs, summing to 15 min.", "r²SCAN single point, 248 runs: from 7 s (9 atoms, 240 k-points) to 41 s (18 atoms, 80 k-points) on 4 vCPUs (AMD EPYC), summing to 96 min.", "Together these used 11 vCPU-hours."]}}